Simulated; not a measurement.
{"step": "HCOOH* → COOH* + H*", "covered_by": "N(CH3)2*, 5 in the cell, or 4.5 a nm²", "face": "Mo(110)", "about": "Part of a network of reactions for the thermal atomic layer deposition of Mo on itself. The slab was cut from the crystal at rev-vdW-DF2's lattice (a = 3.149 Å), and is 6.7 Å thick, with its lowest 50% of atoms held. In rev-vdW-DF2's tests of this slab with Cl, CO and an adatom, a finer k-mesh than the energies' moved an energy of adsorption by up to 0.03 eV (1.5%), a wider cell (where the site was the same) by 0.02 eV (0.8%), and more held layers by 0.02 eV (0.9%), where the percentages are of those energies' mean size. ", "method": "Plane-wave PAW DFT in our DFT code. rev-vdW-DF2 made the structures and vibrations, from starts that learned potentials proposed, and r²SCAN+rVV10, optB88-vdW and RPBE are single points on those structures. optB88-vdW is close kin to rev-vdW-DF2, so their agreement shows little. RPBE has no dispersion, so it binds large fragments too weakly, to the slab and to each other. A star marks what is adsorbed. Energies are electronic, with no zero-point energy unless they say so. PET-MAD ran with D3 dispersion. The slab is Mo64, with its lowest 32 atoms held, in a cell of 1.12 nm² by 25 Å, with a dipole correction. Its k-mesh is 2×2 shifted for structures and 3×3 for energies, which are extrapolated from a Gaussian smearing of 0.2 eV. Each energy had a search for lower electronic states. rev-vdW-DF2's also tested for a magnet, and the other methods have spin only where it found one. In a bond or a structure the slab's atoms are marked (s) and the layer's (l), and z is from the slab's highest atom under the layer alone. Atoms count as bonded within 1.22 times the sum of their covalent radii plus 0.1 Å, and hollows of different stacking aren't told apart. Wavenumbers are with the slab held still, so by the reduced mass the stretch of a bond to one of its atoms is too low, by up to about half where that atom is much the lighter. The layer is held still too, so the stretch of a heavy atom's bond to one of its light atoms can be several times too low. The layer's copies are spectators, and whatever the equation names is added to them. Every structure has that same count, which stay whole on the slab but are arranged anew, and its energy is taken against the layer alone, as its own search arranged it, which needn't be the lowest way. What is added can squeeze the spectators into the rest of a small cell, which can cost more than on a wide face at this coverage. Only a metal atom that is added, bare or in a complex, may bond to spectators, and not if one of its ligands is their like. Any other bond to one counts as another species, and so as another step. Whether such a layer would form, or last at a process's temperature, isn't tested here. Each reactant and product is at its lowest found, in a cell of its own with the whole layer.", "the_layer_alone_in_rev-vdW-DF2": {"copies_by_their_bonds": {"N to 2 Mo": 3, "H to 1 Mo; N to 2 Mo": 2}}, "search": "The learned potential PET-MAD began 18 scans and 40 guesses with the bonds half made, tried tops in 64 further arrangements of the spectators, and refined the lowest. DFT tried 2 of its lowest paths, and a lower one may exist. Moves between sites, of the spectators too, are taken to be faster than the step.", "known_errors": ["Against 15 barriers of small molecules on Ru, Rh, Ir and NiAl, derived from measurements (three are those of functionals that match molecular beams, one of them RPBE), the mean absolute error was 0.41 eV (46% of the mean size) in rev-vdW-DF2, 0.50 (55%) in r²SCAN+rVV10, 0.35 (39%) in optB88-vdW and 0.16 (18%) in RPBE. On average rev-vdW-DF2 put the 7 from the gas 0.56 eV (77%) too low, the 5 splittings on the surface 0.29 eV (31%) too low and the 3 recombinations 0.28 eV (22%) too high. In rev-vdW-DF2, 29 differences between them of over 0.2 eV (0.87 on average) were 58% off, and 86% had the right sign. So rev-vdW-DF2 missed our pass mark (0.2 eV and 25%, with differences under 50% off and 85% right in sign). RPBE met it. Trends between faces are barely tested. No measured case had a halogen, a precursor or a large ligand, or was on Mo or a silicide.", "That check is of clean faces. Among spectators only two values were checked, water's binding among O on Ru and CO's barrier to burning among O on Rh (with 0.44 of a layer, against the measured 0.5), and the mean absolute error was 0.18 eV (20% of the mean size) in rev-vdW-DF2, 0.33 (37%) in r²SCAN+rVV10, 0.18 (21%) in optB88-vdW and 0.27 (30%) in RPBE. These are too few for a pass.", "A lower arrangement may exist. A fragment that is no step's reactant has seldom had such a start.", "Of 161 random states and tops on covered faces, a search twice as long from another seed found one lower by over 0.1 eV for 29 (18%), by 1.12 eV at most, and only a higher one for 25. It found one for 1 of the 2 that had none.", "In 14 random cases with no spin in the narrower cells, VASP's r²SCAN+rVV10 gave the saddles' heights over their two ends within 0.008 eV of this program's on average (1.0% of their mean size), and 0.04 eV at worst."], "outcome": "The top is a saddle that was converged on DFT's forces, with a negative curvature along its mode. DFT relaxations from its two sides gave the structures before and after it. Those could stop at 0.05 eV/Å, so either may be a shelf and no true minimum.", "top_above_the_reactants_eV": {"covered": {"rev-vdW-DF2": 0.25, "r²SCAN+rVV10": 0.25, "optB88-vdW": 0.35, "RPBE": 0.34, "range": "0.10 eV, 34% of their mean size (0.10 eV without RPBE)"}, "clean": {"rev-vdW-DF2": 0.42, "r²SCAN+rVV10": 0.41, "optB88-vdW": 0.49, "RPBE": 0.29}}, "top_above_the_free_molecule_eV": {"covered": {"rev-vdW-DF2": -0.72, "r²SCAN+rVV10": -0.95, "optB88-vdW": -0.72, "RPBE": 0.68, "range": "1.63 eV, 212% of their mean size (0.23 eV without RPBE)", "signs": "differ, but only by RPBE's"}, "clean": {"rev-vdW-DF2": -1.27, "r²SCAN+rVV10": -1.53, "optB88-vdW": -1.23, "RPBE": -0.38}}, "top_above_the_products_eV": {"covered": {"rev-vdW-DF2": 0.95, "r²SCAN+rVV10": 1.05, "optB88-vdW": 0.97, "RPBE": 0.92, "range": "0.13 eV, 13% of their mean size (0.10 eV without RPBE)"}, "clean": {"rev-vdW-DF2": 0.84, "r²SCAN+rVV10": 0.94, "optB88-vdW": 0.83, "RPBE": 0.79}}, "reaction_energy_eV": {"covered": {"rev-vdW-DF2": -0.71, "r²SCAN+rVV10": -0.8, "optB88-vdW": -0.61, "RPBE": -0.59, "range": "0.21 eV, 31% of their mean size (0.19 eV without RPBE)", "signs": "agree"}, "clean": {"rev-vdW-DF2": -0.42, "r²SCAN+rVV10": -0.53, "optB88-vdW": -0.34, "RPBE": -0.51}}, "rise_of_the_top_from_the_clean_face_eV": {"rev-vdW-DF2": 0.55, "r²SCAN+rVV10": 0.58, "optB88-vdW": 0.51, "RPBE": 1.06, "range": "0.55 eV, 81% of their mean size (0.07 eV without RPBE)", "signs": "agree"}, "rates": {"about": "By transition-state theory, at kT/h over the highest in free energy of the top and the two sides, with no tunnelling, diffusion or count of equivalent paths. Where two fragments meet, a constant is per site, and is to be multiplied by both coverages. The adsorbate's atoms vibrate harmonically on a rigid slab, with imaginary modes and those under 50 cm⁻¹ raised to that, which understates the entropy of what is loosely bound. They leave out the layer's own vibrations and the entropy of its arrangements.", "°C": [200, 300, 400], "forward": {"rev-vdW-DF2_zero_point_change_to_the_top_eV": -0.13, "rev-vdW-DF2_prefactor_over_the_top_at_300_°C_per_s": "4.9e+12", "log10_rate_constant_per_s": {"rev-vdW-DF2": [11.4, 11.6, 11.8], "r²SCAN+rVV10": [11.3, 11.6, 11.8], "optB88-vdW": [10.2, 10.7, 11.0], "RPBE": [10.4, 10.8, 11.2], "range": [1.2, 0.9, 0.8], "range_without_RPBE": [1.2, 0.9, 0.8]}}, "backward": {"rev-vdW-DF2_zero_point_change_to_the_top_eV": -0.04, "rev-vdW-DF2_prefactor_over_the_top_at_300_°C_per_s": "1.0e+13", "log10_rate_constant_per_s": {"rev-vdW-DF2": [3.2, 4.9, 6.2], "r²SCAN+rVV10": [2.1, 4.0, 5.4], "optB88-vdW": [3.0, 4.8, 6.1], "RPBE": [3.5, 5.2, 6.4], "range": [1.4, 1.2, 1.0], "range_without_RPBE": [1.1, 0.9, 0.8]}}, "from_the_gas": {"about": "Of an ideal gas that is trapped at every collision, and then either leaves or takes this step, on 15 sites a nm². It assumes a free way to where the path begins, which may be a ready hole in the layer, so the real chance may be orders of magnitude lower.", "collisions_per_site_and_s_at_10_Pa": [12000.0, 11000.0, 10000.0], "log10_chance_per_collision_if_the_way_in_is_free": {"rev-vdW-DF2": [0.0, 0.0, 0.0], "r²SCAN+rVV10": [0.0, 0.0, 0.0], "optB88-vdW": [0.0, 0.0, 0.0], "RPBE": [-11.0, -9.8, -8.9], "range": [11.0, 9.8, 8.9], "range_without_RPBE": [0.0, 0.0, 0.0]}}}, "in_rev-vdW-DF2": {"apart": {"HCOOH*": "O to 3 Mo; C to 1 Mo", "H*": "H to 3 Mo", "COOH*": "O to 2 Mo; C to 2 Mo"}, "along_the_path": {"before": {"eV_against_the_top_on_the_structures_mesh": -0.19, "parting_C2–H3_Å": 1.12, "bonded": "O to 2 Mo; C to 2 Mo"}, "top": {"eV_against_the_top_on_the_structures_mesh": 0.0, "parting_C2–H3_Å": 1.38, "bonded": "O to 2 Mo; C to 2 Mo; H to 1 Mo"}, "after": {"eV_against_the_top_on_the_structures_mesh": -0.47, "parting_C2–H3_Å": 2.15, "bonded": "O to 2 Mo; C to 2 Mo; H to 3 Mo"}}, "at_the_top": {"bonds_to_the_slab_Å": {"O1–Mo(s)": [2.16, 2.26], "C2–Mo(s)": [2.17, 2.42], "H3–Mo(s)": [1.85]}, "own_bonds_Å": {"O1–C2": 1.36, "C2–H3": 1.38, "C2–O4": 1.38, "O4–H5": 0.98}, "bader_charge_e": -1.01, "bader_charges_e": {"O1": -1.13, "C2": 0.77, "H3": -0.12, "O4": -1.08, "H5": 0.55}, "work_function_eV": {"the_layer_alone": 3.07, "with_it": 3.03}, "wavenumbers_cm-1": "578i 119 183 253 276 359 408 536 635 859 989 1087 1273 1633 3538", "to_the_nearest_spectators_Å": ["H3–H(l) 1.91", "O4–H(l) 2.27", "O1–N(l) 2.84"], "structure_Å": "O1 0.00 0.00 1.48; C2 -0.45 -1.28 1.51; H3 0.65 -2.05 1.22; O4 -0.94 -1.59 2.76; H5 -0.78 -0.80 3.32; Mo(s) -1.26 0.15 -0.27; Mo(s) 1.56 0.09 -0.16; Mo(s) -0.31 -2.46 -0.31; H(l) 1.44 -3.36 2.36; H(l) -1.92 -3.64 2.69; N(l) 2.83 -0.03 1.63"}}, "notes": ["In RPBE the reactant lies above the free molecule at this structure, so barriers and rates from that state mean little there."], "doubts": ["The barrier to getting through the layer from the gas has no estimate here, and may be what limits this step."], "run_times": ["a search for a fragment's layers with the learned potential PET-MAD (136 atoms): 2,316 s on 16 vCPUs (AMD EPYC).", "anneals by molecular dynamics, and relaxations with a learned potential, and not DFT (109 atoms): 113 s on one shared H100.", "relaxations with a learned potential, and not DFT (109 atoms): 2 s on one shared H100.", "rev-vdW-DF2 relaxation of a slab in our DFT code, 5 runs (109 atoms): 74 to 344 s each on 16 vCPUs (AMD EPYC, Intel Xeon).", "rev-vdW-DF2 single point on a slab in our DFT code, with a search for lower electronic states, 3 runs (109 to 114 atoms): 50 to 1,165 s each on 16 vCPUs (AMD EPYC, Intel Xeon).", "a search for a fragment's poses with the learned potential PET-MAD (69 atoms): 295 s on 16 vCPUs (AMD EPYC).", "a search for a step's saddles with the learned potential PET-MAD, 2 runs (69 to 114 atoms): 465 to 2,392 s each on 16 vCPUs (AMD EPYC).", "a search for a fragment's poses among spectators with the learned potential PET-MAD (114 atoms): 765 s on 16 vCPUs (Intel Xeon).", "rev-vdW-DF2 search for a saddle and its ends in our DFT code, with the learned potential PET-MAD choosing the steps (114 atoms): 805 s on 16 vCPUs (AMD EPYC).", "r²SCAN+rVV10 single point on a slab in our DFT code, with a search for lower electronic states, 2 runs (109 to 114 atoms): 133 to 156 s each on 16 vCPUs (AMD EPYC).", "optB88-vdW single point on a slab in our DFT code, with a search for lower electronic states, 2 runs (109 to 114 atoms): 53 to 87 s each on 16 vCPUs (AMD EPYC).", "RPBE single point on a slab in our DFT code, with a search for lower electronic states, 2 runs (109 to 114 atoms): 45 to 100 s each on 16 vCPUs (AMD EPYC, Intel Xeon).", "rev-vdW-DF2 force constants of an adsorbate by finite differences in our DFT code (114 atoms): 548 s on 16 vCPUs (AMD EPYC)."]}